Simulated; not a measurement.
{"formula": "Y3IrGa3Si2", "space_group": "P-62m", "property": "Mössbauer parameters", "of": {"nucleus": "193Ir"}, "method": {"name": "r²SCAN", "program": "dft", "known_error": "These runs use's own PAW data, which differ from the ground state's."}, "notes": ["Spin–orbit coupling is left out, which can move the gradients at and beside Ir. In our tests it moved some heavy elements' by next to nothing, and Bi's in Bi₂Se₃ by over half.", "The line was fitted to shifts from −2.26 to +0.26 mm/s, so one outside that range may be further off."], "values": {"sites": {"Ir": {"isomer_shift_mm_per_s": 0.31, "quadrupole_splitting_mm_per_s": 1.1, "Vzz_1e21_V_per_m2": 7.14, "asymmetry": 0, "Vzz_axis": "along c"}}}, "structure": {"cell": {"a": 6.89, "c": 4.195}, "sites": [["Y", "3f", 0.4143, 0, 0], ["Ir", "1a", 0, 0, 0], ["Ga", "3g", 0.7648, 0, 0.5], ["Si", "2d", "1/3", "2/3", 0.5]], "relaxed_in": "r²SCAN", "starting_structure": "a calculated one from the Alexandria database"}, "ground_state": {"method": "r²SCAN", "program": "dft", "energy_above_hull_meV_per_atom": 62, "magnetic_order": "none"}, "notes_on_the_results": {"notes": ["The parameters are for atoms at rest. Velocities are for the γ ray of 73 keV. The splitting has the sign of eQVzz, for the ground level's tabulated quadrupole moment Q of +751 mb (Stone, IAEA, INDC(NDS)-0833, 2021).", "By Löwdin's projections in the DFT code, Ir's d orbitals hold 8.05 electrons, and dxy + dx²−y² − (dxz + dyz)/2 − dz² is +0.20, with z along the axis of Vzz. These counts move charge from anions to cations, so they compare only between sites with like neighbours, and to about 0.03 electron. A positive imbalance makes Vzz more positive, but uneven p orbitals, which aren't counted, often outweigh it.", "The isomer shift is against Ir metal, from the density at the nucleus by a straight line that is fitted to the measured shifts of 7 sites. So few sites make the known error itself unsure, and five of them are complex ions, which we calculated in salts of our own choice."]}, "run_times": {"this_property": ["r²SCAN single point with electric field gradients (9 atoms, 2,880 k-points): 76 s on 4 vCPUs (Intel Xeon).", "r²SCAN single point with electric field gradients on a coarser k-mesh as a check (9 atoms, 1,215 k-points): 47 s on 4 vCPUs (Intel Xeon).", "r²SCAN single point (9 atoms, 588 k-points): 27 s on 4 vCPUs (AMD EPYC).", "Together these used 10 vCPU-minutes."]}}